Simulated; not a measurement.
{"formula": "ZrPt2Zn", "space_group": "Pmmn", "property": "Bader charges", "method": {"name": "r²SCAN, with Bader's analysis of the density", "program": "our DFT code", "known_error": "In our tests on over 100 crystals, our DFT code's and VASP's mean charges of an element differed by 0.01 e in the median, and by about 0.3 e at most, in perchlorates, where our DFT code's match a calculation with all the electrons."}, "notes": ["A Bader charge is not an oxidation state: in a salt it's usually smaller, and in an alloy it also counts how the atoms share the space.", "Our own script averages the atoms' charges, and gives any maximum of the density on a bond between two like atoms of a non-metal or metalloid to those atoms.", "Electrons between the atoms, as in an electride, count as an atom's unless the density has a maximum there.", "The values leave out spin–orbit coupling."], "structure": {"origin_choice": 2, "cell": {"a": 4.682, "b": 5.69, "c": 4.863}, "sites": [["Zr", "2a", 0.25, 0.25, 0.1654], ["Pt", "4e", 0.25, 0.5002, 0.6834], ["Zn", "2b", 0.25, 0.75, 0.2063]], "relaxed_in": "r²SCAN", "starting_structure": "a calculated one from the Open Quantum Materials Database"}, "values": {"mean_charges_e": {"Zr": 1.84, "Pt": -1.09, "Zn": 0.34}, "mean_basin_volumes_Å3": {"Zr": 12.2, "Pt": 20.3, "Zn": 12.0}}, "ground_state": {"method": "r²SCAN", "program": "our DFT code", "energy_above_hull_meV_per_atom": 0, "magnetic_order": "none"}, "run_times": {"this_property": ["Our DFT code, r²SCAN single point with Bader charges (8 atoms, 672 k-points): 34 s on 4 vCPUs (AMD EPYC)."]}}